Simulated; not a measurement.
{"property": "capture of carriers at a defect's level", "host": "hexagonal La₂O₃", "formula": "La2O3", "space_group": "P-3m1", "defect": "Fe on a site of La", "symbol": "Fe_La", "level": "(+3/+2)", "series": ["Capture at the levels of Fe_La in hexagonal La₂O₃", "Capture at the (+3/+2) level of Fe_La in hexagonal La₂O₃, alone and with a neighbouring defect", "Capture at the (+3/+2) level of defects on a site of La in hexagonal La₂O₃", "Capture at the (+3/+2) level of Fe on a cation's site, in several hosts"], "method": "Every value is calculated by DFT, and not measured, in our plane-wave PAW DFT code. Each is under its method's name: the screened hybrid HSE06; DD-r²SCAN, which is r²SCAN with a share of 1/ε∞ = 0.225 of unscreened exact exchange; the middle-range hybrid HISS; or plain r²SCAN, whose gap is too narrow. The cell has 120 sites, on r²SCAN's lattice, with one mean-value k-point and smooth cutoffs centred on 510 eV (HSE06 and HISS) and 540 eV (DD-r²SCAN and r²SCAN). Each charge's start came from a search of many sites, shapes and spins in r²SCAN and HSE06. HSE06 relaxed those starts. To find two states that a downhill path joins, one charge's structure is then given the other charge and relaxed. Each method relaxed both states at those spins, and followed each along the line through the minima, with closed shells kept unpolarised. Lower electronic states were searched for at both minima's structures, and not at the other points. The points take a looser SCF tolerance than the default, which moved a test's energy by under 0.2 meV. Where the carrier leaves its orbital on the defect, the difference of the two curves is extended as a straight line. Levels have Kumagai and Oba's correction (Phys. Rev. B 89, 195205), and count from that method's own band edges. The ions beyond the cell are added, as a second vibration that a point charge displaces, to the relaxation energies, Huang–Rhys factors, light, barriers and cross-sections. Cross-sections follow Alkauskas, Yan and Van de Walle (Phys. Rev. B 90, 075202), on each method's anharmonic curves. All take HSE06's electron–phonon coupling with the bands within 26 meV of the edge, uncorrected for the cell's charge, and a point charge's Sommerfeld factor at HSE06's harmonic mean mass. That analysis is by our own code. There is no spin–orbit coupling, dispersion term, vibrational entropy or narrowing of the gap by vibrations.", "lab_check": {"result": "This kind missed most of the marks that were set before it was compared with measurements. Only its levels passed. The figures are HSE06's, mostly for Si, Ge and GaN, and no gate oxide or silicon nitride was checked.", "levels": "Passed in HSE06 and DD-r²SCAN, and missed in the other two. 55 of 57 were found, and missed by 0.13 eV on average (10% of the gap), and by up to 0.67. DD-r²SCAN's missed by 0.13, HISS's by 0.18 and r²SCAN's by 0.28. Differences within a host missed by 0.14 eV, which is 90% of their mean size, though those over 0.2 eV had the right sign in 93% of pairs. The only three in oxides (Ga₂O₃ and ZnO) were all about 0.4 eV too shallow (34 to 71% of their depth). HSE06's gaps of GaN and AlN are 8% too narrow, and the other hybrids' 5 to 16% too wide. Oxides' gaps may be further off.", "relaxation_energies": "Missed. 20 were too large by 0.17 eV on average (53% of the measured mean), as an offset and not a factor, and the other hybrids' were larger still. In GaN about 0.07 eV of that comes from how the measured ones are defined. Changes within a host were good to 28%, and those over 0.1 eV had the right sign in 96% of pairs. Ten phonon energies were 37% too low, largely as they leave out the ions beyond the cell.", "light": "Missed. All 16 energies were too low, by 0.45 eV on average (17%; DD-r²SCAN's missed by 12% and HISS's by 11%) and by up to 1.3 in ZnO, though changes over 0.2 eV within a host all had the right sign. Ten widths in GaN were within 11% on average, but their order was unreliable.", "cross_sections": "Missed badly. 30 of 44 got a value. The 16 that release under three times their relaxation energy were off by a median factor of 10, and by up to 10⁵. The other 14 were off by a median factor of about 6,000, and by up to 10¹⁰ or more, nearly all too low, as were all 7 at attractive centres.", "barriers": "Missed. The cross-sections' own had a value for only 11, which missed by 0.02 eV on average, or as much as their size. Of the 16 classical barriers on the curves, 8 were under 0.1 eV, and the rest were 0.12 to 2.3 eV. So a high barrier or a small cross-section here doesn't show that the real capture is slow."}, "known_error": "A random sample, of 69 levels of 25 defects, was repeated in HSE06 in a cell about twice as large, at one k-point. In gaps over 2 eV the levels moved by 0.3% of the gap on average, the relaxation energies by 1.5% of their mean and the barriers by 5% of theirs. In narrower gaps those were 1.3%, 7% and 27%, the last mostly in a few cases. Cross-sections typically moved under twofold, but at worst by over 10⁵ (in Ge). By the later, fuller set of those repeats, about one in nine distances between the minima, and one in seven Huang–Rhys factors, moved by 10% or more. Searching 26 crossings in all coordinates changed their barriers by about 20% of their mean, and lowered 5 by over 0.1 eV. In a small cell, VASP's HSE06 repeated 172 sums of the two relaxation energies to 0.3% of their mean in the wider gaps, and to 0.5% in the narrower. In one more it ended in another electronic state, and was 55% higher. A barrier that rests on an extended curve is rough. Searching 47 defects again, with three times the random moves, found a state that was over 0.1 eV lower at 5 of their 154 stable charges (3%), all in oxides.", "definitions": "Q is the mass-weighted distance along the straight line from the higher charge's minimum (x = 0) to the lower's (x = 1). A charge's relaxation energy is its energy at the other's structure above its own minimum. Its phonon energy is from the cell's curvature along Q about that minimum, and its Huang–Rhys factor counts the phonons in its relaxation. A barrier on the curves is the least classical energy at which the two states meet, with the carrier at its band's edge. Tunnelling or a crossing off the line can make a real activation energy far lower, and a repulsive centre's field adds to it. Marcus's is (released − λ)²/4λ, for the mean relaxation energy λ, where the two are within twofold. A capture is inverted if it releases more than the final charge's relaxation energy. Light's energies are vertical ones, between the level and that band's edge. They're given where they lie in the gap and both charges keep the carrier on the defect, and don't show that it glows. A width is at half height, for a Gaussian. It takes one vibration along the line for all those in the cell, and so is narrower than they would give wherever soft and stiff ones both take part. A cross-section is for direct capture by many phonons alone, into one final structure, and is the coefficient over √(3kT/m), with the density-of-states mass. It leaves out capture through excited or hydrogen-like states, other vibrations, Auger capture and light, so a real one can be far larger. The carrier is taken to be in its band, though many oxides trap holes by themselves. A host's atom between the sites, with an empty site beside it, has sometimes just swung aside by about 1 Å, with its bonds whole. A small v is a vacancy.", "notes_with_values_in_HSE06_unless_they_name_another_method": ["In this host HSE06 traps a hole with no defect, about 0.29 eV from its band's edge. So a defect binds one only by as much as its level is deeper than that.", "Some of these results are doubtful; see the notes after them."], "band_gap_eV": {"HSE06": 5.24, "DD-r²SCAN": 6.03, "HISS": 5.89, "r²SCAN": 4.23}, "level_above_valence_band_eV": {"HSE06": 0.45, "DD-r²SCAN": 0.94, "HISS": 0.99, "r²SCAN": 0.31}, "distance_between_the_minima_u½Å": {"HSE06": 3.4, "DD-r²SCAN": 3.37, "HISS": 4.92, "r²SCAN": 2.5}, "longest_move_of_an_atom_Å": {"HSE06": 0.14, "DD-r²SCAN": 0.13, "HISS": 0.45, "r²SCAN": 0.18}, "part_of_each_relaxation_energy_from_ions_beyond_the_cell_eV": 0.31, "states": [{"charge": 3, "net_spin_μB": 6, "structure_in_HSE06": "One Fe lies 0.53 Å from a 7-fold site of La, with 4 O at 1.90 to 1.91 Å. Of the host's other atoms, these have drawn together: La–O from 3.68 to 2.85 Å. Of the host's other atoms, these have drawn apart: La–O from 2.45 to 3.61 Å.", "relaxation_is_a_rough_one_from_an_extended_curve_in": "HSE06 and r²SCAN", "relaxation_energy_eV": {"HSE06": 0.94, "DD-r²SCAN": 1.02, "HISS": 1.1, "r²SCAN": 0.96}, "phonon_energy_meV": {"HSE06": 22, "DD-r²SCAN": 23, "HISS": 17, "r²SCAN": 31}, "Huang_Rhys_factor": {"HSE06": 33.0, "DD-r²SCAN": 35.0, "HISS": 51.0, "r²SCAN": 26.0}}, {"charge": 2, "net_spin_μB": 7, "structure_in_HSE06": "One Fe lies 0.55 Å from a 7-fold site of La, with 4 O at 1.91 Å. Of the host's other atoms, these have drawn together: La–O from 3.68 to 2.85 Å. Of the host's other atoms, these have drawn apart: La–O from 2.45 to 3.62 Å.", "relaxation_energy_eV": {"HSE06": 1.09, "DD-r²SCAN": 1.14, "HISS": 1.21, "r²SCAN": 1.14}, "phonon_energy_meV": {"HSE06": 25, "DD-r²SCAN": 25, "HISS": 19, "r²SCAN": 33}, "Huang_Rhys_factor": {"HSE06": 37.0, "DD-r²SCAN": 38.0, "HISS": 53.0, "r²SCAN": 30.0}}], "electron_capture": {"reaction": "Fe_La(+3) + e⁻ → Fe_La(+2)", "centre": "attractive", "energy_released_eV": {"HSE06": 4.79, "DD-r²SCAN": 5.09, "HISS": 4.9, "r²SCAN": 3.92}, "barrier_rests_on_an_extended_curve_in": "HSE06, DD-r²SCAN and HISS", "barrier_on_the_curves_eV": {"HSE06": "over 2.5", "DD-r²SCAN": "over 2.5", "HISS": "over 2.5"}, "Marcus's_barrier_eV": {"HSE06": "over 2.5", "DD-r²SCAN": "over 2.5", "HISS": "over 2.5", "r²SCAN": 1.96}, "emitted_light_eV": {"HSE06": 3.7, "DD-r²SCAN": 3.95, "HISS": 3.69, "r²SCAN": 2.78}, "its_width_at_0_K_eV": {"HSE06": 0.46, "DD-r²SCAN": 0.47, "HISS": 0.44, "r²SCAN": 0.53}, "doubts_on_the_cross_section": "In HSE06 the capture releases over three times its relaxation energy, where one vibration gives far too little, and other routes usually take over. The coupling along the line is very weak, as it is where symmetry forbids it, so other vibrations, or a band just past the edge, may carry the capture. An attractive centre often captures much faster through its hydrogen-like states.", "direct_multiphonon_cross_section_at_300_K_cm²": {"HSE06": "under 1e-24", "DD-r²SCAN": "under 1e-24", "r²SCAN": "under 1e-24"}, "in_HSE06": {"coupling_eV_per_u½Å": 0.0018, "coupling_taken_at": "Fe_La(+3)", "Sommerfeld_factor_at_300_K": 19.0}}, "hole_capture": {"reaction": "Fe_La(+2) + h⁺ → Fe_La(+3)", "centre": "repulsive", "energy_released_eV": {"HSE06": 0.45, "DD-r²SCAN": 0.94, "HISS": 0.99, "r²SCAN": 0.31}, "barrier_rests_on_an_extended_curve_in": "r²SCAN", "barrier_on_the_curves_eV": {"HSE06": 0.07, "DD-r²SCAN": 0.0, "HISS": 0.0}, "Marcus's_barrier_eV": {"HSE06": 0.08, "DD-r²SCAN": 0.0, "HISS": 0.01, "r²SCAN": 0.13}, "absorbed_light_that_frees_the_carrier_eV": {"HSE06": 1.54, "DD-r²SCAN": 2.08, "HISS": 2.2, "r²SCAN": 1.45}, "direct_multiphonon_cross_section_at_300_K_cm²": {"HSE06": 2e-19, "DD-r²SCAN": 3.2e-18, "r²SCAN": 1.7e-20}, "its_range_among_the_hybrids_in_decades": 1.2, "in_HSE06": {"coupling_eV_per_u½Å": 0.01, "coupling_taken_at": "Fe_La(+3)", "Sommerfeld_factor_at_300_K": 0.0007, "coefficient_at_300_K_cm³_per_s": 1.6e-12, "cross_section_cm²": {"150 K": 7.8e-21, "450 K": 9e-19}, "its_activation_energy_near_300_K_eV": 0.11}}, "agreement_between_methods": {"the_level_lies": {"in the gap's lower half": "HSE06, DD-r²SCAN, HISS and r²SCAN"}, "the_lower_barrier_on_the_curves_is": {"the hole's": "HSE06, DD-r²SCAN, HISS and r²SCAN"}, "the_electron's_capture_is": {"inverted": "HSE06, DD-r²SCAN, HISS and r²SCAN"}, "the_hole's_capture_is": {"not inverted": "HSE06, DD-r²SCAN, HISS and r²SCAN"}, "range_of_λ_among_the_hybrids_as_percent_of_its_mean": 13}, "atoms_in_HSE06": {"orbital_that_takes_the_carrier": "By Löwdin's projections at x = 0.5 and one k-point, which can make like atoms differ, it has 72% on O5 (mostly p) and 5% on La6 (mostly p), and 8% on the half of the atoms that is furthest from the defect.", "bonds_and_near_distances_that_change_most_Å_from_+3_to_+2": ["O5–La6 2.653 → 2.426", "O2–O5 3.02 → 3.21", "O3–O5 3.03 → 3.22", "Fe1–O5 3.25 → 3.38", "La6–O9 2.287 → 2.397", "O5–La4 2.765 → 2.657", "La2–O2 2.717 → 2.611", "La1–O3 2.700 → 2.617", "O5–La3 2.764 → 2.682"], "columns": "atom | place at x = 0, in Å from the defect's middle | move to x = 1, in Å | moments at x = 0 and 1, in μB | Bader charges likewise", "nearest_atoms": ["Fe1 | 0.00 0.00 0.00 | -0.01 -0.01 -0.01 | 4.12 4.12 | 1.80 1.80", "O1 | 0.15 0.10 -1.89 | 0.01 0.00 -0.02 | 0.19 0.19 | -1.36 -1.36", "O2 | -1.67 0.92 0.08 | 0.01 0.04 -0.09 | 0.17 0.19 | -1.35 -1.36", "O3 | -0.03 -1.91 0.06 | 0.04 -0.01 -0.08 | 0.17 0.19 | -1.35 -1.36", "O4 | 1.54 0.89 0.70 | -0.02 0.00 0.00 | 0.42 0.43 | -1.25 -1.25", "O5 | -2.09 -1.22 2.17 | -0.12 -0.05 0.05 | -0.82 0.00 | -0.87 -1.44", "O6 | -0.02 2.46 2.17 | -0.01 -0.02 -0.01 | 0.77 0.77 | -0.90 -0.91", "O7 | 2.13 -1.26 2.18 | -0.03 0.00 -0.01 | 0.78 0.78 | -0.90 -0.91", "La1 | 0.03 -2.21 -2.62 | 0.00 0.00 0.00 | 0.01 0.01 | 2.16 2.15", "La2 | -1.92 1.13 -2.62 | 0.00 0.00 0.01 | 0.01 0.01 | 2.16 2.15", "La3 | -1.94 -3.42 0.50 | 0.00 0.07 0.04 | 0.01 0.01 | 2.16 2.16", "La4 | -3.93 0.02 0.52 | 0.07 -0.05 0.04 | 0.01 0.01 | 2.16 2.16", "La5 | 0.01 -2.29 3.56 | -0.10 0.03 -0.04 | 0.00 0.00 | 2.17 2.16", "O8 | -1.98 -3.35 4.19 | 0.00 -0.08 0.07 | -0.02 0.00 | -1.39 -1.39", "La6 | -4.04 -2.32 3.60 | 0.09 0.04 -0.02 | -0.03 0.00 | 2.14 2.14", "O9 | -5.93 -3.43 4.23 | -0.01 -0.01 0.01 | -0.02 0.00 | -1.38 -1.40"]}, "curves_in_HSE06": {"columns": "x | Q in u½Å | the cell's energy in eV above its own minimum, of Fe_La(+3) | of Fe_La(+2). Brackets mark a point that the curve leaves out, as one charge's electrons are changing their state there or before it, and a dash one that wasn't obtained.", "points": ["-1.92 | -6.52 | 2.603 | (3.527)", "-1.41 | -4.80 | 1.403 | (2.338)", "-0.93 | -3.17 | 0.604 | (1.551)", "0.00 | 0.00 | 0.000 | 0.784", "0.25 | 0.85 | 0.042 | 0.447", "0.50 | 1.70 | 0.163 | 0.202", "0.75 | 2.55 | 0.356 | 0.051", "1.00 | 3.40 | (0.581) | 0.000", "1.42 | 4.81 | (0.762) | 0.147", "1.83 | 6.23 | – | 0.612", "2.25 | 7.63 | – | 1.415", "2.66 | 9.05 | – | 2.619"]}, "host_crystal": {"primitive_cell_Å": ["3.9352 0.0000 0.0000", "-1.9676 3.4080 0.0000", "0.0000 0.0000 6.1270"], "supercell_matrix": [[2, 4, 0], [2, -2, 0], [-1, -2, -2]], "nearest_image_Å": 13.6, "means_over_directions_in_r²SCAN": {"optical_permittivity": 4.45, "static_permittivity": 26.2, "mean_longitudinal_optical_phonon_meV": 64}, "masses_of_one_band_and_valley_in_HSE06": {"electron": {"density_of_states": 1.0, "harmonic_mean": 1.0}, "hole": {"density_of_states": 2.3, "harmonic_mean": 1.9}}}, "notes_on_the_results": {"notes_with_values_in_HSE06_unless_they_name_another_method": ["This Fe_La(+3) lies 0.02 eV above the lowest that was found at that charge, which has a net spin of 4 μB against this one's 6. The level between the two charges' lowest states is at 0.47 eV from the valence band's edge.", "The search for starts, in HSE06 or r²SCAN, met a state a little under its own lowest Fe_La(+3), at this charge or another, in which the host had rearranged further or another defect had formed. That state wasn't taken as a start.", "Fe_La(+3) has opposed moments, and may be a broken-symmetry stand-in for its true spin state.", "In r²SCAN the search's lowest Fe_La(+2) had a net spin of 3 μB, but that method's values here are at HSE06's spin.", "At the other charge's structure Fe_La(+2) has a lower electronic state than the one whose values are given: by 0.67 eV in r²SCAN (net spin 5 μB).", "When the search's Fe_La(+3), which is 0.16 eV above the lowest, was given an electron, it relaxed to a state 0.16 eV above the lowest Fe_La(+2), which has a net spin of 7 μB against this one's 5.", "One carrier changes the net spin by only 1 μB, so no single capture joins the two charges' lowest states.", "In HSE06, DD-r²SCAN and HISS Fe_La(+2) changes its electronic state on the way to the conduction band, probably as its remaining hole hops to the carrier's atom. Its curve is extended from before that change.", "In HISS an atom ended over 0.25 Å from its start, so the values are for another structure than HSE06's.", "With no defect, this host traps two holes in HSE06 as an O–O bond, and this level is little deeper than that, if at all. "]}, "run_times": ["HSE06 relaxation and search for lower electronic states in our DFT code, 4 runs (120 atoms): 36 to 62 s each on one H100.", "HSE06 in our DFT code: both charges' relaxations, the points of both curves, and the searches for lower electronic states (120 atoms): 320 s on one H100.", "HSE06 relaxation of the perfect supercell, and band edges in the primitive cell, in our DFT code (120 atoms): 19 s on one H200.", "HSE06 electron–phonon couplings with the band edges in our DFT code (120 atoms): 267 s on one H100.", "DD-r²SCAN in our DFT code: both charges' relaxations, the points of both curves, and the searches for lower electronic states (120 atoms): 429 s on one H100.", "DD-r²SCAN relaxation of the perfect supercell, and band edges in the primitive cell, in our DFT code (120 atoms): 19 s on one H200.", "HISS in our DFT code: both charges' relaxations, the points of both curves, and the searches for lower electronic states (120 atoms): 436 s on one H100.", "HISS relaxation of the perfect supercell, and band edges in the primitive cell, in our DFT code (120 atoms): 31 s on one H200.", "r²SCAN in our DFT code: both charges' relaxations, the points of both curves, and the searches for lower electronic states (120 atoms): 1,571 s on 32 vCPUs (AMD EPYC 9755).", "r²SCAN relaxation of the perfect supercell, and band edges in the primitive cell, in our DFT code (120 atoms): 18 s on 32 vCPUs (AMD EPYC)."]}